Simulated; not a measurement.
{"formula": "SrRu2Ge2", "space_group": "I4/mmm", "property": "orbital make-up of the electronic states", "method": {"name": "r²SCAN, with Löwdin's projections of the states", "program": "our DFT code", "known_error": "In our tests on 61 crystals, our DFT code and VASP agreed within 0.05 eV on a centre and 1 point on a share nine times in ten, but another choice of orbitals often changes a share by 10 to 60% of itself, and typically moves a centre by 0.1 eV, or by 0.3 for an early metal's d and 0.7 for a metal's p."}, "notes": ["Our DFT code projects the states on free atoms' orbitals, made orthogonal by Löwdin's method, and our own script averages over energy, so counts and shares are approximate.", "A shell's centre is the mean energy of the middle 80% of its filled states, over all its element's atoms, and its marks are the means around their 10% and 90% points. Its count includes its share of the bonds, so a formally empty shell has one too.", "Energies are from the Fermi level, and states are counted down to −12 eV, or −17 for Ge 4s and Ge 4p. A shell may have gaps between its marks, so its centre is a mean and needn't be a level. Weight in a distant band can pull a mark far out, and the centre too.", "Densities of states are of both spins, and are converged to about 5%, except beside narrow peaks and in dips. Those at the Fermi level are averaged over about 0.1 eV, so beside a steep edge they take in its tail.", "The rest of the states lies in shells that aren't named, such as most elements' outer s, or in no orbital, as between the atoms. Most metals' empty p shells aren't projected on, so their neighbours' counts and shares take in part of that weight.", "The empty d shell of Sr is projected on for the shares, and not for the counts.", "The d shell of Sr is wide enough to take in part of the neighbours' states, so its weight at the Fermi level can be too high."], "structure": {"cell": {"a": 4.32, "c": 10.322}, "sites": [["Sr", "2a", 0, 0, 0], ["Ru", "4d", 0, 0.5, 0.25], ["Ge", "4e", 0, 0, 0.3576]], "relaxed_in": "r²SCAN", "starting_structure": "a calculated one from the Materials Project"}, "values": {"filled_shells": {"Ru 4d": {"electrons_per_atom": 7.6, "centre_eV": -2.09, "lower_mark_eV": -4.4, "upper_mark_eV": -0.6}, "Ge 4s": {"electrons_per_atom": 1.4, "centre_eV": -9.0, "lower_mark_eV": -9.9, "upper_mark_eV": -5.6}, "Ge 4p": {"electrons_per_atom": 2.9, "centre_eV": -3.18, "lower_mark_eV": -4.9, "upper_mark_eV": -1.3}}, "states_at_the_fermi_level_per_eV_per_atom": 0.36, "mean_states_per_eV_per_atom_in_ranges_from_the_fermi_level": {"−1.5 to 0 eV": 0.94, "−0.3 to 0 eV": 0.32, "0 to 0.3 eV": 0.49, "0 to 1.5 eV": 0.36}, "shares_at_the_fermi_level_percent": {"Ru 4d": 56, "Ge 4p": 22, "Sr 4d": 13, "Ge 4s": 4, "the rest": 6}, "states_at_the_fermi_level_per_eV_per_atom_of_its_element": {"Sr 4d": 0.24, "Ru 4d": 0.5, "Ge 4s": 0.033, "Ge 4p": 0.2}}, "ground_state": {"method": "r²SCAN", "program": "our DFT code", "energy_above_hull_meV_per_atom": 0, "magnetic_order": "none"}, "notes_on_the_results": {"notes": ["Within 1.5 eV of the Fermi level the density of states, per eV and atom and averaged over about 0.1 eV, is highest (1.39) at −1.25 eV. It stays above half of that from −1.98 to −0.43 eV. Within 1.5 eV of the Fermi level it is lowest (0.26) at +0.90 eV."]}, "run_times": {"this_property": ["Our DFT code, r²SCAN single point with density of states, 2 runs (5 atoms, 9×9×9 k-mesh, 17×17×17 k-mesh for the density of states): 23 to 28 s each on 4 vCPUs (AMD EPYC).", "Of these, the runs added for the analysis of the shells used 1.9 vCPU-minutes.", "Of these, the runs added for the analysis of the Fermi level used 92 vCPU-seconds."]}}